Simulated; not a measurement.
{"formula": "V11Cr", "space_group": "Cmmm", "property": "altermagnetism and spin splitting", "method": {"name": "r²SCAN", "program": "dft", "known_error": "Its classing of a given order agreed with a second analysis for all 137 antiferromagnets in our tests, so it is as sure as the calculated order and structure."}, "notes": ["The remaining notes are on the crystal's structure and ground state.", "r²SCAN puts the magnetic metals Cr, Fe and Co too low in energy beside many of their compounds, so one that has been made can seem unstable, most of all where that element is among its competing phases.", "r²SCAN can give a metal moments that are too large, or that the real one lacks, and can choose the wrong order."], "caution": "The crystal's structure or ground state is in some doubt; see the notes after the results.", "structure": {"cell": {"a": 4.219, "b": 12.65, "c": 5.959}, "sites": [["V", "2a", 0, 0, 0], ["V", "4i", 0, 0.3342, 0], ["V", "4j", 0, 0.3311, 0.5], ["V", "4l", 0, 0.5, 0.2505], ["V", "8n", 0, 0.1663, 0.2514], ["Cr", "2d", 0, 0, 0.5]], "relaxed_in": "r²SCAN", "starting_structure": "a guess, made by putting other elements into another crystal's structure, and relaxing or resizing it with learned potentials"}, "values": {"is_altermagnet": false, "largest_spin_moment_within_a_sphere_μB": 1.69}, "ground_state": {"method": "r²SCAN", "program": "dft", "energy_above_hull_meV_per_atom": 5, "magnetic_order": "antiferromagnetic", "kind_of_order_is_decided_in_this_method": false}, "notes_on_the_results": {"notes": ["In the calculated order, spins are parallel out to 2.56 Å, and opposed in all of the Cr–V5 pairs at 2.57 Å and in all of the V3–V5 pairs at 2.58 Å. An element's sites are numbered as they come in the structure. The real crystal's pattern can be another.", "It isn't an altermagnet, since a translation takes one spin's atoms to the other's, which makes the two spins' bands the same at every k-point. None of the orders that were searched is one.", "The remaining notes are on the crystal's structure and ground state.", "The magnetic order is undecided, since the lowest states are too close to rank with confidence."]}}